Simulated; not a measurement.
{"formula": "KCuNpCl6", "space_group": "P-31c", "property": "magnetic ground state among collinear orders", "method": {"name": "r²SCAN+U+rVV10 (U = 3 eV on Cu)", "program": "dft", "known_error": "It can choose the wrong order, or give one to a crystal that really has none, and on three antiferromagnets of divalent Cu in our tests, r²SCAN with a U made the strongest coupling 1.3 to 1.9 times the measured one."}, "notes": ["The moments are spins alone, and a site's is that within a sphere whose radius is about 0.4 of its atom's shortest bond.", "The values with spin–orbit coupling rest on a further run, with no atom moved and the spins started along c. All the others leave it out. A small change in an actinide's spin doesn't show that the coupling matters little.", "A partly filled 5f shell has several states in r²SCAN, and a calculation can end in one that is up to 0.1 eV per atom above the lowest, with another gap and another ranking of the magnetic orders.", "The moments on neptunium are the spins alone, without the orbital moment, which opposes the spin and is usually as large or larger. The real moments on neptunium, and their order, may be quite different, or they may vanish.", "r²SCAN puts the filled 5f levels of neptunium too high and the empty ones too low, so the real gap may be much wider than r²SCAN's, as it was by 1.5 to 2 eV in our tests of three dioxides."], "caution": "Some of these results are doubtful; see the notes after them.", "structure": {"cell": {"a": 6.533, "c": 13.903}, "sites": [["K", "2b", 0, 0, 0], ["Cu", "2c", "1/3", "2/3", 0.25], ["Np", "2d", "2/3", "1/3", 0.25], ["Cl", "12i", 0.0086, 0.3634, 0.1421]], "relaxed_in": "r²SCAN+U+rVV10 (U = 3 eV on Cu)", "starting_structure": "a calculated one from the Alexandria database"}, "values": {"magnetic_order": "ferromagnetic", "kind_of_order_is_decided_in_this_method": false, "net_moment_μB_per_formula_unit": 3.0, "magnetisation_T": 0.14, "site_moments_μB": {"Np": 2.88}, "with_spin_orbit": {"sizes_of_spin_moments_μB": {"Np": 2.73}, "net_spin_moment_μB_per_formula_unit": 2.87}, "without_it_on_the_same_k_points": {"sizes_of_spin_moments_μB": {"Np": 2.88}, "net_spin_moment_μB_per_formula_unit": 3.0}, "list_of_orders": [{"order": "spins opposed in none of the Np–Np pairs at 6.53 Å and all at 7.91 Å", "energy_meV_per_magnetic_atom": 0.0}, {"order": "parallel spins", "energy_meV_per_magnetic_atom": 0}, {"order": "spins opposed in none of the Np–Np pairs at 6.53 Å and half at 7.91 Å", "energy_meV_per_magnetic_atom": 0.0}, {"order": "spins opposed in 2/3 of the Np–Np pairs at 6.53 Å and half at 7.91 Å", "energy_meV_per_magnetic_atom": 0.3}]}, "ground_state": {"method": "r²SCAN+U+rVV10", "program": "dft", "energy_above_hull_meV_per_atom": 36}, "notes_on_the_results": {"notes": ["By their coarse meshes of k-points, the list's energies can be several meV off.", "The lowest orders that were compared lie within 1 meV per magnetic atom of each other, so in this method the crystal would order only below about 10 K, if at all, unless other pairs of spins couple more strongly.", "The magnetic order is undecided, since the lowest states are too close to rank with confidence. One of them has opposed spins and no net moment, and the values are for another.", "This is the lowest state found from seven collinear starts. The list's distances and energies, per Np, are from rougher runs with fewer k-points, on the structure relaxed from parallel spins. With the full k-points, and relaxed only where that promised a gain, the best other state lies within 0.1 meV per Np of it. In the rougher runs, an opposed order at +0.3 meV per Np has a gap in r²SCAN+U+rVV10 that is 0.08 eV wider than parallel spins'. The list leaves out further states, from +0.3 up."]}}